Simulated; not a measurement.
{"formula": "Rb3Ca2CuCl9", "space_group": "C2/m", "property": "magnetic ground state among collinear orders", "method": {"name": "r²SCAN+rVV10", "program": "dft", "known_error": "On insulators without a U in our tests, it told rightly whether a magnet has a net moment or is an antiferromagnet in 124 of 135, missed measured ordered moments by 0.4 μB on average, and gave an order to 9 of 22 that really have none. Its competing phases and elements may have used any of our builds. Put on one zero, their energies agreed within 0.13 meV per atom in nine of ten, but about one magnetic run in fifty ended in another state."}, "notes": ["The moments are spins alone, and a site's is that within a sphere whose radius is about 0.4 of its atom's shortest bond.", "A label such as Cl4 counts that element's sites, in the structure's order.", "Without a U, the gap in r²SCAN+rVV10 of a compound with moments on an open d shell can be several times too narrow."], "caution": "Some of these results are doubtful; see the notes after them.", "structure": {"cell": {"a": 12.581, "b": 7.325, "c": 8.935, "beta": 92.81}, "sites": [["Rb", "2a", 0, 0, 0], ["Rb", "4i", 0.3436, 0, 0.3227], ["Ca", "4i", 0.3272, 0, 0.8152], ["Cu", "2c", 0, 0, 0.5], ["Cl", "2b", 0, 0.5, 0], ["Cl", "4e", 0.25, 0.25, 0], ["Cl", "4i", 0.1266, 0, 0.6869], ["Cl", "8j", 0.1018, 0.2416, 0.3633]], "relaxed_in": "r²SCAN+rVV10", "starting_structure": "a calculated one from the Alexandria database"}, "values": {"magnetic_order": "ferromagnetic", "kind_of_order_is_decided_in_this_method": false, "net_moment_μB_per_formula_unit": 1.0, "magnetisation_T": 0.028, "site_moments_μB": {"Cu": 0.63, "Cl4": 0.03, "Cl3": 0.08}, "list_of_orders_from_another_structure_or_filling": [{"order": "spins opposed in half of the Cu–Cu pairs at 7.28 Å and none at 8.94 Å", "energy_meV_per_magnetic_atom": -0.2}, {"order": "spins opposed in none of the Cu–Cu pairs at 7.28 Å and all at 8.94 Å", "energy_meV_per_magnetic_atom": -0.2}, {"order": "spins opposed in all of the Cu–Cu pairs at 7.28 Å and none at 8.94 Å", "energy_meV_per_magnetic_atom": 0.0}, {"order": "parallel spins", "energy_meV_per_magnetic_atom": 0}]}, "ground_state": {"method": "r²SCAN+rVV10", "program": "dft", "energy_above_hull_meV_per_atom": 39}, "notes_on_the_results": {"notes": ["By their coarse meshes of k-points, the list's energies can be several meV off.", "The runs in the list of orders had another structure, spin state or filling of the orbitals than the ground state, so their energies don't measure the coupling of its spins.", "The crystal's relaxation moved far from the starting structure.", "The crystal's relaxation began in space group P-3m1 with 15 atoms in the primitive cell, and didn't keep that symmetry.", "The magnetic order is undecided, since the lowest states are too close to rank with confidence. One of them has opposed spins and no net moment, and the values are for another. The spins lie 7.3 Å or more apart and hardly couple, so they would be paramagnetic at all but the lowest temperatures.", "No state is clearly lower than this one, of those found from 12 collinear starts. The list's distances and energies, per Cu, are from rougher runs with fewer k-points, on one structure close to the final one. With the two compared states relaxed and with the full k-points, the best other state lies 0.2 meV per Cu lower. That is so slight that parallel spins are shown by convention. In the rougher runs, an opposed order at −0.2 meV per Cu has a gap in r²SCAN+rVV10 that is 0.10 eV wider than parallel spins'. The list leaves out further states, from +0.1 up.", "The starting structure's symmetry leaves electrons in a partly filled degenerate level, so strains that split it were tried too, and led to this state.", "Parallel spins gain 228 meV per Cu on leaving the crystal's symmetry, under which the electrons share a degenerate level's orbitals equally. That comes from filling some of those orbitals rather than others, together with the distortion, and mostly from the filling if the atoms hardly move."]}}